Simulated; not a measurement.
{"formula": "CsRbSeS", "space_group": "P3m1", "property": "effective masses", "method": {"name": "r²SCAN+rVV10 without spin–orbit coupling or phonons, as the bare bands' conductivity masses, averaged over each edge's carriers at 300 K", "program": "The DFT code and BoltzTraP2 26.3.1", "known_error": "In our tests against HSE06 with spin–orbit coupling, r²SCAN's mean masses were 8% off for the electrons of 12 semiconductors and 13% off for the holes of nine, which were mostly too light."}, "notes": ["A carrier's mass is the harmonic mean over directions.", "The distance to the next band is the least at one k-point, among the states within 0.1 eV of the edge.", "The remaining notes are on the crystal's structure and ground state.", "The gap in r²SCAN+rVV10 is typically 20 to 30% too narrow, by our tests."], "values": {"electron_mass_mₑ": 0.43, "electron_masses_by_direction_mₑ": {"in the ab plane": 1.2, "along c": 0.19}, "electron_density_of_states_mass_mₑ": 0.62, "effective_density_of_conduction_states_at_300_K_per_cm3": 1.2e+19, "conduction_bottom_at": "A", "distance_to_the_next_conduction_band_eV": 2.2, "hole_mass_mₑ": 2.4, "hole_masses_by_direction_mₑ": {"in the ab plane": 8.9, "along c": 0.96}, "hole_density_of_states_mass_mₑ": 6.2, "effective_density_of_valence_states_at_300_K_per_cm3": 3.9e+20, "valence_top_at": "M", "distance_to_the_next_valence_band_eV": 0.0}, "structure": {"cell": {"a": 5.433, "c": 5.998}, "sites": [["Cs", "1a", 0, 0, 0], ["Rb", "1b", "1/3", "2/3", 0.466], ["Se", "1c", "2/3", "1/3", 0.6744], ["S", "1c", "2/3", "1/3", 0.2938]], "relaxed_in": "r²SCAN+rVV10", "starting_structure": "a calculated one from the Alexandria database"}, "ground_state": {"method": "r²SCAN+rVV10", "program": "dft", "energy_above_hull_meV_per_atom": 28, "magnetic_order": "none"}, "run_times": {"this_property": ["r²SCAN+rVV10 single point with band energies, 2 runs (4 atoms, 72 k-points): 10 s (bands at 55 k-points) and 11 s (bands at 147 k-points) on 4 vCPUs (Intel Xeon).", "r²SCAN+rVV10 single point with band energies, 4 runs (4 atoms, 72 k-points): from 4 s (bands at 259 k-points) to 8 s (bands at 278 k-points) on 16 vCPUs, summing to 24 s.", "BoltzTraP2, band interpolation and Boltzmann transport (4 atoms, 3 bands, 699 irreducible k-points): 41 s on 4 vCPUs (AMD EPYC).", "Together these used 11 vCPU-minutes."]}}